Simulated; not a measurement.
{"fragment": "RuO4", "formula": "RuO4", "face": "Ru(10-11)", "about": "Part of a network of reactions for the thermal atomic layer deposition of Ru on itself. The slab was cut from the crystal at rev-vdW-DF2's lattice (a = 2.711, c = 4.276 Å), and is 6.5 Å thick, with its lowest 50% of atoms held. In rev-vdW-DF2 its surface energy is 10% above that of the lowest face that was tried, (0001). In rev-vdW-DF2's tests of this slab with Cl, CO and an adatom, a finer k-mesh than the energies' moved an energy of adsorption by up to 0.02 eV (1.0%), a wider cell (where the site was the same) by 0.008 eV (0.4%), and more held layers by 0.09 eV (4.8%), where the percentages are of those energies' mean size.", "method": "Plane-wave PAW DFT. rev-vdW-DF2 made the structures and vibrations, from starts that learned potentials proposed, and r²SCAN+rVV10, optB88-vdW and RPBE are single points on those structures. optB88-vdW is close kin to rev-vdW-DF2, so their agreement shows little, and RPBE has no dispersion, so it binds large fragments too weakly. A star marks what is adsorbed. Each fragment is alone in its cell on a clean face, where a film that grows is crowded and rough. Energies are electronic, with no zero-point energy unless they say so. The slab is Ru56, with its lowest 28 atoms held, in a cell of 0.93 nm² by 22.5 Å, with a dipole correction. Its k-mesh is 2×2 shifted for structures and 3×3 for energies, which are extrapolated from a Gaussian smearing of 0.2 eV. Each energy had a search for lower electronic states. rev-vdW-DF2's also tested for a magnet, and the other methods have spin only where it found one. Free molecules and solids were relaxed in rev-vdW-DF2 too, in cells and meshes of their own, and each method has one cutoff for them and the slab. Atoms count as bonded within 1.22 times the sum of their covalent radii plus 0.1 Å, and hollows of different stacking aren't told apart. Wavenumbers are with the slab held still, so by the reduced mass the stretch of a bond to one of its atoms is too low, by up to about half where that atom is much the lighter.", "search": "The learned potential PET-MAD relaxed 112 starts, which were made by bringing the free molecule down onto the face, and as that could put its centre on the slab, 72 more that were docked. It then tried 96 changes to the lowest. Another learned potential relaxed 144 more starts. DFT relaxed 5 of the proposed structures.", "known_errors": ["Against 9 binding energies of H, O and small molecules on Ru, Rh and Ir, derived from measurements, the mean absolute error was 0.33 eV (29% of the mean size) in rev-vdW-DF2, 0.49 (43%) in r²SCAN+rVV10, 0.33 (29%) in optB88-vdW and 0.29 (25%) in RPBE. In rev-vdW-DF2, all of them were too strong. RPBE's error is mostly that of NH₃ and two alkanes, which it binds too weakly or not at all. In rev-vdW-DF2, 7 differences between them of over 0.2 eV (0.61 on average) were 25% off, and 100% had the right sign. So rev-vdW-DF2 missed our pass mark (0.2 eV and 25%, with differences under 50% off and 85% right in sign). Trends between faces are barely tested. No measured case had a halogen, a precursor or a large ligand, or was on Mo or a compound.", "In all 26 whole reactions that were checked against tabulated enthalpies (of metal halides, carbonyls and RuO₄), all four methods put the way from the gaseous precursor to the film too far uphill, by a mean 1.6 to 1.9 eV a molecule (47% to 57% of the mean size). Their spread doesn't show this error, and how it's shared among the steps is unknown.", "A random 75 early fragments were searched again, about three times as hard and from another seed. In rev-vdW-DF2 that found a state over 0.1 eV lower (3% of a mean formation energy) in 6 of them, by at most 0.8 eV. The larger ones among them had had about 50 to 65 starts on PET-MAD, where later ones have 112."], "first_starts_that_became_something_else_on_PET-MAD": {"RuO3* + O*": 36, "RuO2* + 2 O*": 5}, "adsorption_energy_eV": {"reaction": "RuO4(g) → RuO4*", "rev-vdW-DF2": -6.2, "r²SCAN+rVV10": -7.02, "optB88-vdW": -6.2, "RPBE": -4.37, "range": "2.65 eV, 45% of their mean size (0.82 eV without RPBE)", "signs": "agree"}, "formation_energy_eV": {"reaction": "Ru(solid) + 4 H2O(g) → RuO4* + 4 H2(g)", "rev-vdW-DF2": 0.21, "r²SCAN+rVV10": 0.17, "optB88-vdW": -0.11, "RPBE": 1.61, "range": "1.72 eV, 328% of their mean size (0.32 eV without RPBE)", "signs": "differ"}, "desorption": {"about": "Whole, by detailed balance with an ideal gas, assuming that every collision sticks with no barrier, on 15 sites a nm². It may react sooner. The adsorbate's atoms vibrate harmonically on a rigid slab, with imaginary modes and those under 50 cm⁻¹ raised to that, which understates the entropy of what is loosely bound.", "°C": [200, 300, 400], "rev-vdW-DF2_zero_point_change_on_adsorbing_eV": -0.03, "free_energy_of_adsorption_at_10_Pa_eV": {"rev-vdW-DF2": [-4.94, -4.68, -4.42], "r²SCAN+rVV10": [-5.75, -5.5, -5.24], "optB88-vdW": [-4.93, -4.67, -4.42], "RPBE": [-3.11, -2.85, -2.6]}, "log10_rate_constant_per_s": {"rev-vdW-DF2": [-48.8, -37.4, -29.4], "r²SCAN+rVV10": [-57.5, -44.6, -35.5], "optB88-vdW": [-48.7, -37.3, -29.4], "RPBE": [-29.3, -21.3, -15.7], "range": [28.2, 23.3, 19.8], "range_without_RPBE": [8.8, 7.3, 6.1]}}, "in_rev-vdW-DF2": {"bonded": "Ru to 4 Ru; O to 3 Ru (×2); O to 1 Ru (×2)", "bonds_to_the_slab_Å": {"Ru1–Ru(s)": [2.62, 2.62, 2.83, 2.84], "O2–Ru(s)": [2.01, 2.1, 2.15], "O3–Ru(s)": [2.01, 2.1, 2.15], "O4–Ru(s)": [1.88], "O5–Ru(s)": [1.87]}, "own_bonds_Å": {"Ru1–O2": 2.33, "Ru1–O3": 2.35, "Ru1–O4": 1.87, "Ru1–O5": 1.88}, "bader_charge_e": -2.25, "bader_charges_e": {"Ru1": 1.03, "O2": -0.89, "O3": -0.89, "O4": -0.75, "O5": -0.75}, "work_function_eV": {"clean": 5.2, "with_it": 5.49}, "d_band_centre_of_the_bonded_atoms_when_clean_eV": -1.38, "largest_move_of_a_slab_atom_Å": 0.27, "wavenumbers_cm-1": "88 105 158 184 188 227 255 292 330 483 493 496 501 568 586", "poses_and_their_eV_above_it_on_the_structures_mesh": [["Ru to 4 Ru; O to 3 Ru (×2); O to 1 Ru (×2)", 0.0], ["Ru to 3 Ru; O to 2 Ru (×4)", 0.12], ["Ru to 2 Ru; O to 2 Ru (×2); O to 1 Ru; O to 3 Ru", 0.17], ["Ru to 2 Ru; O to 2 Ru (×3); O to 1 Ru", 0.39]], "structure_Å": "Ru1 0.00 0.00 1.76; O2 1.86 -1.34 1.31; O3 1.86 1.36 1.31; O4 -1.24 -1.38 1.99; O5 -1.23 1.39 2.00; Ru(s) 0.72 1.40 -0.33; Ru(s) 0.72 -1.39 -0.34; Ru(s) -1.91 1.46 0.25; Ru(s) -1.90 -1.45 0.24; Ru(s) 2.95 0.01 0.12; Ru(s) 2.95 -2.69 0.04; Ru(s) 2.95 2.70 0.04"}, "doubts": ["Some of these results are doubtful; see the notes after them."], "notes_on_the_results": {"doubts": ["In DFT 1 of its 5 starts didn't stay whole, and the lowest of those became RuO3* + O*, so this minimum may be a high and short-lived one, whose energy is no guide to how strongly the face binds it."]}, "run_times": ["a search for a fragment's poses with the learned potential PET-MAD (61 atoms): 736 s on 16 vCPUs (Intel Xeon).", "relaxations with a learned potential, and not DFT (61 atoms): 30 s on one shared H100.", "rev-vdW-DF2 relaxation of a slab, 6 runs (56 to 61 atoms): 27 to 246 s each on 16 vCPUs (AMD EPYC, Intel Xeon).", "rev-vdW-DF2 single point on a slab, with a search for lower electronic states, 3 runs (56 to 61 atoms): 19 to 324 s each on 16 vCPUs (AMD EPYC).", "r²SCAN+rVV10 single point on a slab, with a search for lower electronic states, 2 runs (56 to 61 atoms): 134 to 175 s each on 16 vCPUs (AMD EPYC).", "optB88-vdW single point on a slab, with a search for lower electronic states, 2 runs (56 to 61 atoms): 45 s each on 16 vCPUs (AMD EPYC).", "RPBE single point on a slab, with a search for lower electronic states, 2 runs (56 to 61 atoms): 29 to 65 s each on 16 vCPUs (AMD EPYC, Intel Xeon).", "rev-vdW-DF2 force constants of an adsorbate by finite differences in the DFT code (61 atoms): 411 s on 16 vCPUs (Intel Xeon)."]}